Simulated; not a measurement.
{"formula": "Ba2CoGe2O7", "space_group": "P-42_1m", "property": "band gap", "method": {"name": "HSE06, without phonons or spin–orbit coupling", "program": "dft", "known_error": "In our tests on 44 magnetic insulators of 3d metals, HSE06 missed the measured gap, mostly an edge of absorption, by 0.7 eV on average, and was usually too wide."}, "notes": ["Excitations within a partly filled d shell can absorb light far below this gap.", "The remaining notes are on the crystal's structure and ground state.", "r²SCAN+U can choose the wrong magnetic order, or give one to a crystal that really has none."], "values": {"band_gap_eV": 3.71, "gap_type": "indirect", "valence_top_at": "M", "conduction_bottom_at": "Γ", "least_direct_gap_eV": 3.78, "least_direct_gap_at": "Γ", "sizes_of_the_largest_moments_within_atomic_spheres_μB": {"Co": 2.53}}, "measured": ["Measured: ordered moment 2.81 μB (for Co, extrapolated to 0 K, by neutron diffraction, on a single crystal).", "Measured: ordered moment 2.7 μB (melilite type, orthorhombic Cmm2 description, single crystal, for Co, 4 K, spherical neutron polarimetry)."], "structure": {"cell": {"a": 8.398, "c": 5.564}, "sites": [["Ba", "4e", 0.1653, 0.6653, 0.4923], ["Co", "2a", 0, 0, 0], ["Ge", "4e", 0.3592, 0.8592, 0.0397], ["O", "2c", 0, 0.5, 0.8411], ["O", "4e", 0.3616, 0.8616, 0.7297], ["O", "8f", 0.0795, 0.1843, 0.8123]], "relaxed_in": "r²SCAN+U (U = 2.3 eV on Co)", "starting_structure": "a measured one from the Crystallography Open Database"}, "ground_state": {"method": "r²SCAN+U", "program": "dft", "energy_above_hull_meV_per_atom": 0, "band_gap_eV": 2.85, "magnetic_order": "antiferromagnetic"}, "run_times": {"this_property": ["HSE06 single point with band energies (24 atoms, 16 k-points, bands at 1 k-point, spin-polarised): 75 s on 16 vCPUs (AMD EPYC)."]}}